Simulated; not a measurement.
{"formula": "SrAu2S2", "space_group": "I4_1/amd", "property": "point defect", "of": {"defect": "interstitial H"}, "method": {"name": "DD-RSH-CAM supercell at one k-point, with the atoms held where r²SCAN+rVV10 left them after a search in PBEsol, and corrected for its size", "program": "VASP 6.6.1, with our DFT code for the band gap and the permittivities, and pydefect 0.10.1 for the correction", "known_error": "Hydrogen's levels were 0.13 eV from measured ones on average in eight semiconductors."}, "notes": ["Charges from +1 to −1 were calculated, in a supercell of 50 atoms whose images lie 11.6 Å apart. There, at one mean-value k-point, away from Γ, VASP relaxed eleven defect structures with PBEsol, and then, with r²SCAN+rVV10, the best at each charge that the defect held. A relaxation stops, often at its first step in the second functional, once it is predicted to gain under 4 meV more in the first or 8 meV in the second, and that gain is counted. One that runs out of steps may have up to 50 meV left. The size correction (after Kumagai and Oba) uses a static permittivity of 10.6 to 13.2 by axis.", "Only its likeliest places were calculated, so a lower one may have been missed. Only the nearest neighbours are listed, so longer bonds may be left out.", "The remaining notes are on the crystal's structure and ground state.", "The gap in r²SCAN+rVV10 is typically 20 to 30% too narrow, by our tests.", "With spin–orbit coupling a gap in r²SCAN+rVV10 is usually too narrow, so it needn't be nearer the real one than the gap without."], "values": {"host_band_gap_eV": 2.96, "stable_charges": [1, -1], "transition_levels": [{"charges": "+1/-1", "above_valence_band_eV": 2.0, "below_conduction_band_eV": 0.95}]}, "structure": {"origin_choice": 2, "cell": {"a": 6.139, "c": 12.59}, "sites": [["Sr", "4a", 0, 0.75, 0.125], ["Au", "8d", 0, 0, 0.5], ["S", "8e", 0, 0.25, 0.1123]], "relaxed_in": "r²SCAN+rVV10", "starting_structure": "a calculated one, made by putting other elements into a structure from the Materials Project or the Crystallography Open Database and relaxing it with the learned potential PET-OMat"}, "ground_state": {"method": "r²SCAN+rVV10", "program": "our DFT code", "energy_above_hull_meV_per_atom": 6, "magnetic_order": "none"}, "notes_on_the_results": {"notes": ["VASP then ran DD-RSH-CAM on four of the defect's structures and on the perfect cell, with the atoms held. Those are the states that were stable in r²SCAN or might become so, and the hybrid hasn't tested any other charge. The valence-band top is the perfect cell's highest level, moved by r²SCAN's step from its k-point to the true top, and the gap of 3.0 eV is DD-RSH-CAM's by our DFT code. These values leave out spin–orbit coupling, which narrows the ground state's gap by 0.19 eV. DD-RSH-CAM's share of exact exchange falls from 100% at short range to 16% at long range, which is the inverse of the crystal's electronic permittivity, and is half way between at 0.4 Å. Where a band edge is made of d levels whose shell isn't full, DD-RSH-CAM's gap can be far too wide: by 1 to 3 eV in the monoxides from MnO to NiO (Liu et al., 2020, J. Phys.: Condens. Matter 32, 015502). In our tests it is 0.7 eV too wide in TiO₂, whose shell is empty, and in LiCoO₂, whose cobalt has no moment, it is 6.5 eV where HSE06 gives 4.2.", "As the Fermi level rises through the gap, the defect's charge goes from +1 to −1. (+1/−1) lies 2.00 eV above the valence-band top and 0.95 eV below the conduction-band bottom. It takes more than one electron at once (negative U), and there the charge 0 lies 0.29 eV higher.", "Counting from the valence-band top, the study from r²SCAN+rVV10's energies, in HSE06's gap of 2.4 eV, has (+1/−1) at 1.59 eV. That puts (+1/−1) 0.83 eV below HSE06's conduction-band bottom.", "At a charge of +1, it has 1 S at 1.34 Å, and one Au atom has moved 1.3 Å away from it. At a charge of −1, it has 1 Au at 1.78 Å and 2 Sr at 2.30 Å."]}, "run_times": {"this_property": ["Our DFT code, r²SCAN DFPT permittivity and Born charges with their ground state (10 atoms, 75 k-points, further k-points of its own for the field's response): 30 s on 16 vCPUs (AMD EPYC).", "Our DFT code, RPA@r²SCAN dielectric matrix at one q-point with its ground state (10 atoms, 4 k-points, 990 empty bands, 150 eV screening cutoff): 51 s on 16 vCPUs (Intel Xeon).", "Our DFT code, DD-RSH-CAM single point (10 atoms, 75 k-points): 46 s on 16 vCPUs (Intel Xeon).", "Our DFT code, DD-RSH-CAM's screened stand-in single point with band energies (10 atoms, 75 k-points, bands at 2 k-points): 79 s on 16 vCPUs (Intel Xeon).", "Our DFT code, r²SCAN single point, 2 runs (10 atoms): 11 s (36 k-points) and 11 s (144 k-points) on 4 vCPUs (AMD EPYC).", "Our DFT code, r²SCAN single point with band energies, 2 runs (10 atoms, 36 k-points): 9 s (bands at 19 k-points) and 16 s (bands at 49 k-points) on 4 vCPUs (AMD EPYC).", "Our DFT code, HSE06 single point with band energies (10 atoms, 75 k-points, bands at 2 k-points): 58 s on 16 vCPUs (AMD EPYC).", "Our DFT code, r²SCAN single point with band energies (10 atoms, 75 k-points, bands at 4 k-points): 7 s on 4 vCPUs (AMD EPYC).", "Our DFT code, r²SCAN DFPT Γ-point phonons, permittivity and Born charges with their ground state (10 atoms, 75 k-points, further k-points of its own for the field's response): 44 s on 16 vCPUs (AMD EPYC).", "pydefect, finite-size charge corrections, 18 runs: 2 to 4 s each on 4 vCPUs, summing to 40 s.", "Its runs, timed or not, include those on the perfect crystal, and the semilocal search for the defect's structures."]}}